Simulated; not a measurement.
{"formula": "LuNiO3", "space_group": "Imma", "property": "electric field gradients and quadrupole couplings", "method": {"name": "r²SCAN+U (U = 2.4 eV on Ni)", "program": "our DFT code", "known_error": "In our tests on 74 crystals, none a known magnet or with a U, 83 quadrupole couplings lay typically 10% from the measured ones, but small ones can be far off, and in four salts with nearly degenerate d orbitals Fe's Mössbauer splittings were mostly 1.6 to 3 times too large."}, "notes": ["The gradients are for atoms at rest. Vzz is the tensor's principal value of largest size. A coupling is the size of eQVzz/h, for the isotope's tabulated quadrupole moment Q (Stone, IAEA, INDC(NDS)-0833, 2021). A site's number counts its element's sites in the structure's order.", "Spin–orbit coupling is left out, which can move the gradients at and beside Lu. In our tests it moved some heavy elements' by next to nothing, and Bi's in Bi₂Se₃ by over half.", "The gradient at Ni is less sure than the known error says. In our repeats of gradients over 0.3 × 10²¹ V/m² that passed our other checks, our DFT code's and VASP's sizes differed by over a quarter at 17 of 48 sites of Ni and 12 of 44 of Ir, against 4% of all others.", "The gradients are those of the magnetic state, whose order, uneven filling of the orbitals or slight distortion can give a site a gradient or an asymmetry that the structure's symmetry forbids. Where it makes a site's atoms differ, the largest is given. An NQR line leaves out the hyperfine field of that order, which would split it.", "The remaining notes are on the crystal's structure and ground state.", "r²SCAN+U can choose the wrong magnetic order, or give one to a crystal that really has none.", "With a U, an order of the d orbitals can distort a crystal far more than it really does."], "caution": "Some of these results are doubtful; see the notes after them.", "structure": {"cell": {"a": 5.184, "b": 7.624, "c": 5.252}, "sites": [["Lu", "4e", 0, 0.25, 0.4761], ["Ni", "4a", 0, 0, 0], ["O", "4e", 0, 0.25, 0.89], ["O", "8g", 0.25, 0.0655, 0.25]], "relaxed_in": "r²SCAN+U (U = 2.4 eV on Ni)", "starting_structure": "a calculated one from the Open Quantum Materials Database"}, "values": {"sites": {"Lu": {"Vzz_1e21_V_per_m2": -19.5, "asymmetry": 0.66, "isotope": "175Lu", "quadrupole_coupling_size_MHz": 1641, "highest_NQR_line_MHz": 336}, "Ni": {"Vzz_1e21_V_per_m2": 1.68, "asymmetry": 0.32, "isotope": "61Ni", "quadrupole_coupling_size_MHz": 6.6, "highest_NQR_line_MHz": 3.36}, "O1": {"Vzz_1e21_V_per_m2": 10.8, "asymmetry": 0.06, "Vzz_axis": "along b", "isotope": "17O", "quadrupole_coupling_size_MHz": 6.69, "highest_NQR_line_MHz": 2.01}, "O2": {"Vzz_1e21_V_per_m2": 10.3, "asymmetry": 0.06, "Vzz_axis": "at 15° to its shortest bond (to Ni)", "isotope": "17O", "quadrupole_coupling_size_MHz": 6.4, "highest_NQR_line_MHz": 1.92}}}, "ground_state": {"method": "r²SCAN+U", "program": "our DFT code", "energy_above_hull_meV_per_atom": 73, "magnetic_order": "ferromagnetic"}, "notes_on_the_results": {"notes": ["By Löwdin's projections, O1's p orbital along the axis of Vzz holds 1.52 electrons, and the two across it 1.75 each on average; O2's p orbital along the axis of Vzz holds 1.52 electrons, and the two across it 1.75 each on average. These counts move charge from anions to cations, so they compare only between sites with like neighbours, and to about 0.03 electron. In our tests such counts followed large changes of a gradient, but not always those of about 10%.", "At Lu and Ni, a coarser mesh of k-points may change the gradient by up to a quarter, or by 0.04 × 10²¹ V/m² where it is small.", "The remaining notes are on the crystal's structure and ground state.", "The crystal's relaxation began in space group R-3c with 10 atoms in the primitive cell, and didn't keep that symmetry.", "The crystal lies 73 meV per atom above another structure of this formula, a measured one (COD 1525572) in space group P2_1/c.", "The electrons with a U may settle in several states, and this is the lowest that a search found in this cell.", "The crystal comes out as a metal with its U, which suits insulators: a U favours moments, and an order of charges or orbitals that would open a gap can be missed."]}, "run_times": {"this_property": ["Our DFT code, r²SCAN+U single point with electric field gradients, 2 runs (40 atoms, spin-polarised): 2.7 min (120 k-points) and 9.4 min (240 k-points) on 16 vCPUs (AMD EPYC).", "Our DFT code, r²SCAN+U single point (40 atoms, 240 k-points, spin-polarised): 7.4 min on 16 vCPUs (AMD EPYC).", "Together these used 5.2 vCPU-hours."]}}